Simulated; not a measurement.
{"material": "5 layers of WS₂, stacked as AbA CaC AbA CaC AbA", "series": ["5 layers of WS₂: the stacking changes", "WS₂ in alternating (ABA) stacking: the number of layers changes"], "method": "Plane-wave PAW DFT in VASP, with static nuclei and a dipole correction, for a free-standing stack. It's relaxed in r²SCAN+rVV10 at 380 eV and 12×12 k-points, and again in each of rev-vdW-DF2, optB86b-vdW and LDA, on that method's own lattice. The lattice is the lone layer's. HSE06-D3(BJ) gives single points on the r²SCAN+rVV10 structures, at 350 eV and 6×6 k-points. Levels are generalised Kohn–Sham ones, on the mesh and the lines of symmetry, or for HSE06 on its mesh and at the main method's edges and valleys. Spin–orbit coupling is left out unless it's named, and starts with spin were tried in r²SCAN+rVV10. Each layer's type of structure is assumed, and it may never have been made in that form. The stacking is chosen, and keeps its threefold symmetry. It needn't be the lowest. The FFT grids are set by hand, so that compared runs share them, and VASP warns wherever one is under its accurate size.", "definitions": "A stacking's letters are its planes' sites from the bottom, with capitals for the anions and a space between layers. Two layers are parallel if the sites run the same way from the first plane of each to its second. The binding energy is against the layers alone on the same lattice, per area of one interface, and a spacing is between the facing planes of atoms. The potential's step is the electrostatic potential in the vacuum above less that below, and so is positive where the dipole points up. An electron's vacuum level is that much higher below than above. The polarisation is the dipole per area, which is ε₀ times the step. The moved electrons are those that cross the middle of a gap as the layers are put together.", "known_errors": ["Against measurements, r²SCAN+rVV10's mean absolute error, as a share of their mean, is 16% for the steps of BN's and four dichalcogenides' parallel stacks of 2 to 6 layers (chiefly Wang et al., arXiv:2108.07659, and Cao et al., arXiv:2407.20303; 14 values, mostly too low; 18% in changes between like cases, with 13 of 16 the right way; mark met); 0.3% for hexagonal layers' lattice constants, against their bulk crystals' (11 values, mostly too high; 2.2% in changes between like cases, with 53 of 53 the right way; mark met); 1.6% for the distances between layers' middles, against their bulk crystals' (13 values, mostly too high; 3.4% in changes between like cases, with 67 of 67 the right way; mark met). The marks are our own, and were set beforehand.", "r²SCAN+rVV10's steps are 10% off measured ones in bilayers and 20% in thicker stacks, for BN and dichalcogenides. It puts MoS₂'s above those of WS₂, MoSe₂ and WSe₂, where the one study of all four puts it lowest.", "The LDA has no long-range dispersion. Its binding energies in an early sample of bilayers differ from r²SCAN+rVV10's by 34% (144 cases, mostly below, and 50% at worst).", "Band edges and gaps weren't checked against measurements. These methods' gaps, HSE06's included, are usually under a free layer's quasiparticle gap."], "layers": [{"layer": "WS₂", "structure": "trigonal prismatic (H)", "r²SCAN+rVV10": {"own_lattice_constant_A": 3.173, "strain_percent": 0.0, "size_of_its_own_step_V": 0.0}}], "each_layer_against_the_one_below": ["parallel", "parallel", "parallel", "parallel"], "lattice_constant_A": {"r²SCAN+rVV10": 3.173, "rev-vdW-DF2": 3.17, "optB86b-vdW": 3.168, "LDA": 3.131}, "binding_energy_meV_per_A2": {"r²SCAN+rVV10": 22.31, "LDA": 12.09}, "spacings_from_the_bottom_A": {"r²SCAN+rVV10": [3.132, 3.121, 3.121, 3.132], "rev-vdW-DF2": [3.052, 3.05, 3.05, 3.052], "optB86b-vdW": [3.069, 3.067, 3.067, 3.069], "LDA": [2.938, 2.944, 2.944, 2.938]}, "potential's_step_mV": {"r²SCAN+rVV10": 0.0, "rev-vdW-DF2": 0.0, "optB86b-vdW": 0.0, "LDA": 0.0, "HSE06-D3(BJ)": 0.0}, "methods_agree_on_its_sign": "too small to tell", "polarisation_pC_per_m": {"r²SCAN+rVV10": 0.0, "rev-vdW-DF2": 0.0, "optB86b-vdW": 0.0, "LDA": 0.0, "HSE06-D3(BJ)": 0.0}, "rise_of_the_mean_potential_at_the_atoms_from_each_layer_to_the_next_mV": {"r²SCAN+rVV10": [60.4, -53.9, 53.9, -60.4], "rev-vdW-DF2": [68.5, -59.8, 59.8, -68.5], "rev-vdW-DF2 with spin–orbit coupling": [67.9, -59.1, 59.1, -67.9], "optB86b-vdW": [63.8, -56.1, 56.1, -63.8], "LDA": [90.4, -76.8, 76.8, -90.4], "HSE06": [54.0, -48.3, 48.3, -54.0]}, "electrons_moved_up_across_each_gap_1e12_per_cm2": {"r²SCAN+rVV10": [-1.73, 1.73, -1.73, 1.73]}, "gap_eV": {"r²SCAN+rVV10": 1.259, "rev-vdW-DF2": 1.084, "rev-vdW-DF2 with spin–orbit coupling": 0.954, "optB86b-vdW": 1.115, "LDA": 0.964, "HSE06": 1.694}, "valence_and_conduction_edges_against_the_vacuum_above_eV": {"r²SCAN+rVV10": [-5.346, -4.086], "rev-vdW-DF2": [-5.386, -4.302], "rev-vdW-DF2 with spin–orbit coupling": [-5.381, -4.427], "optB86b-vdW": [-5.354, -4.239], "LDA": [-5.315, -4.351], "HSE06": [-5.546, -3.851]}, "their_places": {"r²SCAN+rVV10": ["Γ, with 6%, 24%, 40%, 24% and 6% on the layers from the bottom", "0.53 of the way from Γ to K, with 8%, 28%, 28%, 28% and 8% on the layers from the bottom"], "rev-vdW-DF2 with spin–orbit coupling": ["Γ, with 6%, 24%, 40%, 24% and 6% on the layers from the bottom", "0.53 of the way from Γ to K, with 8%, 29%, 26%, 29% and 8% on the layers from the bottom"], "HSE06": ["Γ, with 6%, 25%, 40%, 25% and 6% on the layers from the bottom", "K, with 0%, 50%, 0%, 50% and 0% on the layers from the bottom"]}, "r²SCAN+rVV10_structure": {"cell_A": [[2.7482, -1.5867, 0.0], [2.7482, 1.5867, 0.0], [0.0, 0.0, 43.0]], "fractional_positions": {"S": "0.0000 0.0000 0.1726; 0.0000 0.0000 0.2454; 0.6667 0.6667 0.3182; 0.6667 0.6667 0.3910; 0.0000 0.0000 0.4636; 0.0000 0.0000 0.5364; 0.6667 0.6667 0.6090; 0.6667 0.6667 0.6818; 0.0000 0.0000 0.7546; 0.0000 0.0000 0.8274", "W": "0.3333 0.3333 0.2090; 0.0000 0.0000 0.3546; 0.3333 0.3333 0.5000; 0.0000 0.0000 0.6454; 0.3333 0.3333 0.7910"}}, "run_times": ["r²SCAN+rVV10 relaxation in VASP, 3 runs (3 atoms): 62 to 98 s each on 8 vCPUs (AMD EPYC).", "r²SCAN+rVV10 relaxation in VASP (15 atoms): 494 s on 16 vCPUs (AMD EPYC).", "r²SCAN+rVV10 single point and bands in VASP (15 atoms): 324 s on 32 vCPUs (AMD EPYC).", "rev-vdW-DF2 relaxation in VASP, 3 runs (3 to 15 atoms): 80 to 355 s each on 8 vCPUs (AMD EPYC).", "rev-vdW-DF2 single point and bands in VASP (15 atoms): 209 s on 16 vCPUs (AMD EPYC).", "rev-vdW-DF2 single point and bands with spin–orbit coupling in VASP (15 atoms): 927 s on 32 vCPUs (AMD EPYC).", "optB86b-vdW relaxation in VASP, 3 runs (3 to 15 atoms): 68 to 563 s each on 8 vCPUs (AMD EPYC).", "optB86b-vdW single point and bands in VASP (15 atoms): 390 s on 16 vCPUs (AMD EPYC).", "LDA relaxation in VASP, 3 runs (3 to 15 atoms): 35 to 611 s each on 8 vCPUs (AMD EPYC).", "LDA single point and bands in VASP (15 atoms): 261 s on 16 vCPUs (AMD EPYC).", "r²SCAN+rVV10 single points with spin in VASP (15 atoms): 1,499 s on 16 vCPUs (AMD EPYC).", "r²SCAN+rVV10 single points of the layers, together and alone, in VASP (15 atoms): 759 s on 16 vCPUs (AMD EPYC).", "HSE06-D3(BJ) single point in VASP (15 atoms): 2,377 s on 32 vCPUs (AMD EPYC)."]}